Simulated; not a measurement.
{"formula": "Ba4OF6", "space_group": "P6_3mc", "property": "electric field gradients and quadrupole couplings", "method": {"name": "r²SCAN", "program": "dft", "known_error": "In our tests on 74 crystals, 83 quadrupole couplings of various elements lay typically 10% from the measured ones, and within 25% four times in five, though small ones can be far off."}, "notes": ["The gradients are for atoms at rest. Vzz is the tensor's principal value of largest size. A coupling is the size of eQVzz/h, for the isotope's tabulated quadrupole moment Q (Stone, IAEA, INDC(NDS)-0833, 2021). A site's number counts its element's sites in the structure's order.", "The remaining notes are on the crystal's structure and ground state.", "The gap of a halide in r²SCAN is typically 25 to 35% too narrow, by our tests."], "caution": "Some of these results are doubtful; see the notes after them.", "structure": {"cell": {"a": 8.822, "c": 6.568}, "sites": [["Ba", "2b", "1/3", "2/3", 0], ["Ba", "6c", 0.1836, 0.8164, 0.4858], ["O", "2b", "1/3", "2/3", 0.3734], ["F", "6c", 0.1502, 0.8498, 0.079], ["F", "6c", 0.4677, 0.5323, 0.7436]], "relaxed_in": "r²SCAN", "starting_structure": "a calculated one from the Alexandria database"}, "values": {"sites": {"Ba1": {"Vzz_1e21_V_per_m2": -14.8, "asymmetry": 0.0, "isotope": "137Ba", "quadrupole_coupling_size_MHz": 84.6, "highest_NQR_line_MHz": 42.3}, "Ba2": {"Vzz_1e21_V_per_m2": -11.7, "asymmetry": 0.89, "isotope": "137Ba", "quadrupole_coupling_size_MHz": 66.8, "highest_NQR_line_MHz": 37.5}, "O": {"Vzz_1e21_V_per_m2": 0.91, "asymmetry": 0.0, "Vzz_axis": "along c (towards a neighbouring Ba)", "isotope": "17O", "quadrupole_coupling_size_MHz": 0.563, "highest_NQR_line_MHz": 0.169}, "F1": {"Vzz_1e21_V_per_m2": 1.01, "asymmetry": 0.73}, "F2": {"Vzz_1e21_V_per_m2": -0.86, "asymmetry": 0.96}}}, "ground_state": {"method": "r²SCAN", "program": "dft", "energy_above_hull_meV_per_atom": 55, "magnetic_order": "none"}, "notes_on_the_results": {"notes": ["By Löwdin's projections, O's p orbital along the axis of Vzz holds 1.65 electrons, and the two across it 1.66 each on average. These counts move charge from anions to cations, so they compare only between sites with like neighbours, and to about 0.03 electron. In our tests an imbalance of under 0.2 electron followed the gradient poorly.", "Where the asymmetry is near 1, Vzz's sign and axis say little.", "The remaining notes are on the crystal's structure and ground state.", "Another structure of this formula, one from the Materials Project in space group P4_2/nmc, lies 30 meV per atom below the crystal."]}, "run_times": {"this_property": ["r²SCAN single point with electric field gradients (22 atoms, 150 k-points): 35 s on 4 vCPUs (AMD EPYC).", "r²SCAN single point (22 atoms, 150 k-points): 46 s on 4 vCPUs (AMD EPYC).", "Together these used 5.4 vCPU-minutes."]}}